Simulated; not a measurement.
{"formula": "Ac2AuIrO8", "space_group": "P-1", "property": "electric field gradients and quadrupole couplings", "method": {"name": "r²SCAN", "program": "dft", "known_error": "These runs use the DFT code's usual PAW data, as the ground state did."}, "notes": ["The gradients are for atoms at rest. Vzz is the tensor's principal value of largest size. A coupling is the size of eQVzz/h, for the isotope's tabulated quadrupole moment Q (Stone, IAEA, INDC(NDS)-0833, 2021). A site's number counts its element's sites in the structure's order.", "Spin–orbit coupling is left out, which can move the gradients at and beside Au and Ir. In our tests it moved some heavy elements' by next to nothing, and Bi's in Bi₂Se₃ by over half.", "We haven't compared a gradient at Ac with measurement, so the known error doesn't cover it.", "The gradients are those of the magnetic state, whose order, uneven filling of the orbitals or slight distortion can give a site a gradient or an asymmetry that the structure's symmetry forbids. Where it makes a site's atoms differ, the largest is given. An NQR line leaves out the hyperfine field of that order, which would split it.", "The gradient at Ir depends on how its open d shell is filled, which spin–orbit coupling, left out here, can change. In our tests on four salts of Fe with nearly degenerate d orbitals, the splittings were mostly 1.6 to 3 times too large.", "The remaining notes are on the crystal's structure and ground state.", "The magnetic orders were compared without spin–orbit coupling, which is strong on Ir, and can change which is lowest.", "r²SCAN can choose the wrong magnetic order, or give one to a crystal that really has none."], "caution": "Some of these results are doubtful; see the notes after them.", "structure": {"cell": {"a": 4.452, "b": 5.401, "c": 7.219, "alpha": 84.43, "beta": 87.54, "gamma": 84.28}, "sites": [["Au", "1a", 0, 0, 0], ["Ac", "2i", 0.306, 0.4852, 0.7537], ["Ir", "1b", 0, 0, 0.5], ["O", "2i", 0.2037, 0.0081, 0.7449], ["O", "2i", 0.2, 0.2636, 0.3855], ["O", "2i", 0.2192, 0.6621, 0.0622], ["O", "2i", 0.3065, 0.7654, 0.4377]], "relaxed_in": "r²SCAN", "starting_structure": "a calculated one from the Alexandria database"}, "values": {"sites": {"Au": {"Vzz_1e21_V_per_m2": -21.0, "asymmetry": 0.96, "Vzz_axis": "towards a neighbouring O", "isotope": "197Au", "quadrupole_coupling_size_MHz": 278, "highest_NQR_line_MHz": 159}, "Ac": {"Vzz_1e21_V_per_m2": -28.0, "asymmetry": 0.16}, "Ir": {"Vzz_1e21_V_per_m2": 18.6, "asymmetry": 0.61, "isotope": "191Ir", "quadrupole_coupling_size_MHz": 367, "highest_NQR_line_MHz": 194}, "O1": {"Vzz_1e21_V_per_m2": 13.4, "asymmetry": 0.74, "isotope": "17O", "quadrupole_coupling_size_MHz": 8.28, "highest_NQR_line_MHz": 2.29}, "O2": {"Vzz_1e21_V_per_m2": 3.12, "asymmetry": 0.67, "isotope": "17O", "quadrupole_coupling_size_MHz": 1.93, "highest_NQR_line_MHz": 0.54}, "O3": {"Vzz_1e21_V_per_m2": 13.2, "asymmetry": 0.18, "isotope": "17O", "quadrupole_coupling_size_MHz": 8.2, "highest_NQR_line_MHz": 2.44}, "O4": {"Vzz_1e21_V_per_m2": 2.96, "asymmetry": 0.53, "isotope": "17O", "quadrupole_coupling_size_MHz": 1.83, "highest_NQR_line_MHz": 0.524}}}, "ground_state": {"method": "r²SCAN", "program": "dft", "energy_above_hull_meV_per_atom": 60, "magnetic_order": "antiferromagnetic"}, "notes_on_the_results": {"notes": ["By Löwdin's projections in the DFT code, Au's d orbitals hold 9.00 electrons, and dxy + dx²−y² − (dxz + dyz)/2 − dz² is +0.31, with z along the axis of Vzz. These counts move charge from anions to cations, so they compare only between sites with like neighbours, and to about 0.03 electron. A positive imbalance makes Vzz more positive, but uneven p orbitals, which aren't counted, often outweigh it.", "The gradient at Au is less sure than the known error says. Those of linear gold(I) were 11 to 38% too small, and those of square-planar gold(III) up to 1.9 mm/s off, most of all where the measured one is near zero.", "The gradient at Ir is less sure than the known error says.", "Where the asymmetry is near 1, Vzz's sign and axis say little.", "The remaining notes are on the crystal's structure and ground state.", "Without a U, the gap in r²SCAN of a compound with moments on an open d shell can be several times too narrow.", "We don't give the band gap with spin–orbit coupling, which is in doubt."]}, "run_times": {"this_property": ["r²SCAN single point with electric field gradients (24 atoms, 270 k-points, spin-polarised): 2.7 min on 16 vCPUs (Intel Xeon).", "r²SCAN single point (24 atoms, 270 k-points, spin-polarised): 4.7 min on 16 vCPUs (Intel Xeon).", "Together these used 2.0 vCPU-hours."]}}